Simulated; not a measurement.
{"formula": "VIrPd2", "space_group": "Amm2", "property": "Mössbauer parameters", "of": {"nucleus": "193Ir"}, "method": {"name": "r²SCAN", "program": "dft", "known_error": "These runs use the DFT code's usual PAW data, as the ground state did."}, "notes": ["The hyperfine field rests on the calculated magnetic order, leaves out its orbital and dipolar parts, which can be as large, and isn't given as a value. It has hardly been tested at this nucleus, and may be several times off.", "Spin–orbit coupling is left out, which can move the gradients at and beside Ir. In our tests it moved some heavy elements' by next to nothing, and Bi's in Bi₂Se₃ by over half.", "The gradients are those of the magnetic state, whose order, uneven filling of the orbitals or slight distortion can give a site a gradient or an asymmetry that the structure's symmetry forbids.", "The remaining notes are on the crystal's structure and ground state.", "r²SCAN can give a metal moments that are too large, or that the real one lacks, and can choose the wrong order."], "caution": "The crystal's structure or ground state is in some doubt; see the notes after the results.", "structure": {"cell": {"a": 4.379, "b": 5.495, "c": 9.393}, "sites": [["V", "2a", 0, 0, 0], ["V", "2b", 0.5, 0, 0.3224], ["Ir", "4d", 0, 0.2477, 0.2482], ["Pd", "2a", 0, 0, 0.495], ["Pd", "2b", 0.5, 0, 0.827], ["Pd", "4e", 0.5, 0.2467, 0.0749]], "relaxed_in": "r²SCAN", "starting_structure": "a calculated one from the Open Quantum Materials Database"}, "values": {"sites": {"Ir": {"isomer_shift_mm_per_s": 0.71, "quadrupole_splitting_mm_per_s": 1.42, "Vzz_1e21_V_per_m2": 9.03, "asymmetry": 0.35, "Vzz_axis": "at 82° to its shortest bond (to V)", "contact_hyperfine_field_T": null}}}, "ground_state": {"method": "r²SCAN", "program": "dft", "energy_above_hull_meV_per_atom": 91, "magnetic_order": "antiferromagnetic", "kind_of_order_is_decided_in_this_method": false}, "notes_on_the_results": {"notes": ["The parameters are for atoms at rest. Velocities are for the γ ray of 73 keV. The splitting has the sign of eQVzz, for the ground level's tabulated quadrupole moment Q of +751 mb (Stone, IAEA, INDC(NDS)-0833, 2021).", "At Ir the calculation gives a contact hyperfine field of size 11.5 T.", "By Löwdin's projections in the DFT code, Ir's d orbitals hold 7.97 electrons, and dxy + dx²−y² − (dxz + dyz)/2 − dz² is −0.03, with z along the axis of Vzz. These counts move charge from anions to cations, so they compare only between sites with like neighbours, and to about 0.03 electron. A positive imbalance makes Vzz more positive, but uneven p orbitals, which aren't counted, often outweigh it.", "The isomer shift is against Ir metal, from the density at the nucleus by a straight line that is fitted to the measured shifts of 7 sites. So few sites make the known error itself unsure, and five of them are complex ions, which we calculated in salts of our own choice.", "The remaining notes are on the crystal's structure and ground state.", "The magnetic order is undecided, since the lowest states are too close to rank with confidence."]}, "run_times": {"this_property": ["r²SCAN single point with electric field gradients (16 atoms, 864 k-points, spin-polarised): 3.4 min on 16 vCPUs (Intel Xeon).", "r²SCAN single point with electric field gradients on a coarser k-mesh as a check (16 atoms, 384 k-points, spin-polarised): 1.9 min on 16 vCPUs (Intel Xeon).", "r²SCAN single point (16 atoms, 384 k-points, spin-polarised): 2.0 min on 16 vCPUs (Intel Xeon).", "Together these used 2.0 vCPU-hours."]}}